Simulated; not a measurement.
{"formula": "Sc2MoO6", "space_group": "P4_2/mnm", "property": "large polarons", "method": {"name": "r²SCAN, by Fröhlich's model and Feynman's solution of it, from the band masses, the Born charges and the vibrations at Γ", "program": "dft", "known_error": "In our tests on six simple semiconductors and halides, the electrons' coupling lay within 20% of the value that follows from measurements in five (listed by Devreese, arXiv:cond-mat/0004497) and was half of it in CuCl (whose measured phonon we took from memory), and holes, edges of d or f bands and compounds of Pb, Bi or Po weren't tested."}, "notes": ["Masses are in electron masses, at the polar phonons' energy from each band edge, and α is the Fröhlich coupling. The model leaves out short-range forces, which can trap a carrier whatever its α.", "The remaining notes are on the crystal's structure and ground state.", "The gap in r²SCAN is typically 20 to 30% too narrow, by our tests."], "caution": "Some of these results are doubtful; see the notes after them.", "values": {"electron_frohlich_coupling": 3.94, "electron_polaron_binding_meV": 331, "electron_polaron_mass_m_e": 9.1, "hole_frohlich_coupling": 3.12, "hole_polaron_binding_meV": 261, "hole_polaron_mass_m_e": 4.2, "mean_longitudinal_polar_phonon_meV": 80}, "structure": {"cell": {"a": 4.752, "c": 9.309}, "sites": [["Sc", "4e", 0, 0, 0.3333], ["Mo", "2a", 0, 0, 0], ["O", "4f", 0.2875, 0.2875, 0], ["O", "8j", 0.3101, 0.3101, 0.3472]], "relaxed_in": "r²SCAN", "starting_structure": "a calculated one from the Alexandria database"}, "ground_state": {"method": "r²SCAN", "program": "dft", "energy_above_hull_meV_per_atom": 50, "magnetic_order": "none"}, "notes_on_the_results": {"notes": ["ε∞ is 5.66 and ε₀ is 52.4, and 1/ε∞ − 1/ε₀, as a mean over directions, is 0.158. The longitudinal polar modes that screen most lie between 54 and 98 meV.", "Electrons, at Γ: the conductivity mass is 2.9, and α uses ⟨√m⟩² = 3.3, over 2 bands. Summed over the polar modes, α is 3.94, and with a mean phonon of 79 meV the length √(ħ/2mω) is 3.8 Å. The polaron is bound by 331 meV, and its mass is 9.1. With the band's anisotropy, the coupling is taken to add to the polaron's mass as α = 4.56 would in a round band. The bands' mixing, which is left out, would make the polaron heavier. By direction and band, the masses run from about 1.6 to 7.7 or more, so one mass stands for them only roughly. So heavy a carrier, with so short a length, may really be a small polaron, which this model doesn't describe.", "Holes, at Γ: the conductivity mass is 2.2, and α uses ⟨√m⟩² = 2.2. Summed over the polar modes, α is 3.12, and with a mean phonon of 80 meV the length √(ħ/2mω) is 4.7 Å. The polaron is bound by 261 meV, and its mass is 4.2. So heavy a carrier, with so short a length, may really be a small polaron, which this model doesn't describe."]}, "run_times": {"this_property": ["r²SCAN DFPT Γ-point phonons, permittivity and Born charges with their ground state (18 atoms, 64 k-points, further k-points of its own for the field's response): 1.7 min on 4 vCPUs (Intel Xeon 6975P-C).", "r²SCAN DFPT Γ-point phonons with their ground state (18 atoms, 294 k-points): 54 s on 16 vCPUs (AMD EPYC).", "r²SCAN single point with band energies, 2 runs (18 atoms, 75 k-points): 8 s (bands at 3 k-points) and 14 s (bands at 49 k-points) on 4 vCPUs (AMD EPYC).", "Together these used 23 vCPU-minutes."]}}